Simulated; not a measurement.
{"formula": "Pd6SnBi2", "space_group": "I4mm", "property": "orbital make-up of the electronic states", "method": {"name": "r²SCAN, with Löwdin's projections of the states", "program": "our DFT code", "known_error": "In our tests on 61 crystals, our DFT code and VASP agreed within 0.05 eV on a centre and 1 point on a share nine times in ten, but another choice of orbitals often changes a share by 10 to 60% of itself, and typically moves a centre by 0.1 eV, or by 0.3 for an early metal's d and 0.7 for a metal's p."}, "notes": ["Our DFT code projects the states on free atoms' orbitals, made orthogonal by Löwdin's method, and our own script averages over energy, so counts and shares are approximate.", "A shell's centre is the mean energy of the middle 80% of its filled states, over all its element's atoms, and its marks are the means around their 10% and 90% points. Its count includes its share of the bonds, so a formally empty shell has one too.", "Energies are from the Fermi level, and states are counted down to −12 eV, or −17 for Sn 5s, Sn 5p, Bi 6s and Bi 6p. A shell may have gaps between its marks, so its centre is a mean and needn't be a level. Weight in a distant band can pull a mark far out, and the centre too.", "Densities of states are of both spins, and are converged to about 5%, except beside narrow peaks and in dips. Those at the Fermi level are averaged over about 0.1 eV, so beside a steep edge they take in its tail.", "The rest of the states lies in shells that aren't named, such as most elements' outer s, or in no orbital, as between the atoms. Most metals' empty p shells aren't projected on, so their neighbours' counts and shares take in part of that weight.", "These states are calculated without spin–orbit coupling, which would split Bi 6p and Sn 5p."], "structure": {"cell": {"a": 4.042, "c": 21.279}, "sites": [["Pd", "2a", 0, 0, 0], ["Pd", "2a", 0, 0, 0.3064], ["Pd", "4b", 0, 0.5, 0.0921], ["Pd", "4b", 0, 0.5, 0.4072], ["Sn", "2a", 0, 0, 0.4983], ["Bi", "2a", 0, 0, 0.1784], ["Bi", "2a", 0, 0, 0.8125]], "relaxed_in": "r²SCAN", "starting_structure": "a calculated one, made by putting other elements into a structure from the Materials Project or the Crystallography Open Database and relaxing it with the learned potential PET-OMat"}, "values": {"filled_shells": {"Pd 4d": {"electrons_per_atom": 9.4, "centre_eV": -2.91, "lower_mark_eV": -4.7, "upper_mark_eV": -1.2}, "Sn 5s": {"electrons_per_atom": 1.4, "centre_eV": -7.84, "lower_mark_eV": -9.4, "upper_mark_eV": -1.1}, "Sn 5p": {"electrons_per_atom": 2.5, "centre_eV": -4.21, "lower_mark_eV": -5.8, "upper_mark_eV": -1.1}, "Bi 6s": {"electrons_per_atom": 1.8, "centre_eV": -11.1, "lower_mark_eV": -12.0, "upper_mark_eV": -4.8}, "Bi 6p": {"electrons_per_atom": 3.1, "centre_eV": -3.2, "lower_mark_eV": -5.4, "upper_mark_eV": -0.6}}, "states_at_the_fermi_level_per_eV_per_atom": 0.37, "mean_states_per_eV_per_atom_in_ranges_from_the_fermi_level": {"−1.5 to 0 eV": 0.79, "−0.3 to 0 eV": 0.4, "0 to 0.3 eV": 0.31, "0 to 1.5 eV": 0.39}, "shares_at_the_fermi_level_percent": {"Pd 4d": 45, "Bi 6p": 34, "Sn 5p": 7, "Sn 5s": 3, "Bi 6s": 2, "the rest": 10}, "states_at_the_fermi_level_per_eV_per_atom_of_its_element": {"Pd 4d": 0.25, "Sn 5s": 0.093, "Sn 5p": 0.22, "Bi 6s": 0.035, "Bi 6p": 0.57}}, "ground_state": {"method": "r²SCAN", "program": "our DFT code", "energy_above_hull_meV_per_atom": 23, "magnetic_order": "none"}, "notes_on_the_results": {"notes": ["Within 1.5 eV of the Fermi level the density of states, per eV and atom and averaged over about 0.1 eV, is highest (1.53) at the lower end of that range. Within 1.5 eV of the Fermi level it is lowest (0.30) at +0.30 eV."]}, "run_times": {"this_property": ["Our DFT code, r²SCAN single point with density of states (9 atoms, 9×9×9 k-mesh, 17×17×17 k-mesh for the density of states): 55 s on 16 vCPUs (AMD EPYC)."]}}